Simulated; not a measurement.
{"material": "Ca(001) on C-ended Ti₃AlC(001) (antiperovskite structure)", "family": "metal films on conducting carbides and nitrides", "design": {"metal": "Ca(001)", "substrate": "Ti3AlC(001):C"}, "interface": "Ca(001) on C-ended Ti₃AlC(001) (antiperovskite structure)", "metal_structure": "fcc", "model": "A clean film on a clean face, at 0 K. It is strained to a common cell with at least six of its atoms to a layer, and never to a smaller one or a multiple of that, even where the two lattices match, so it usually meets the face at many different sites. The work of adhesion is the work to part them, or twice the metal's surface energy if that is less. The contact angle follows from it by the Young–Dupré equation.", "method": "r²SCAN+rVV10 with PAW at 450 eV, in the DFT code. The learned potential PET-MAD searched for the face's reconstruction and the film's placing, and DFT relaxed the lowest that it found, with the ceramic's lower half held and the film's outer layers rigid. There is no dipole correction. Each material's crystal and surface energy, and an insulator's band edges, were calculated once beforehand, and aren't among this design's timed runs.", "check_against_measurements": {"summary": "The work of adhesion was compared with published wetting, mostly read at second hand (Samsonov 1980, Xiao 1996, Nicholas 1998, Frage 2002, and others). Nearly all is of liquid drops, whose works were divided by 0.78, the median ratio of the liquids' measured tensions to the calculated surface energies. Only six pairs on these crystals were scored, too few for a verdict. Changes between Ag, Cu, Co and Ni on TiN were 0.89 J/m² off, against 1.68 for predicting none. The one change of substrate was 2.7 J/m² off, against a single doubtful angle for Co on ZrN, so the least change is supported only for a change of metal. On TiN and TiC, Ag, Cu, Co and Sn came out 0.5 to 1.2 J/m² too high. Pairs that reacted in the laboratory or were disputed were left out, though some are allowed here, such as Co on TiC. The angle was not scored, and the height is unchecked. Those six are all on the rock salt structure. Two that were found later, Cu on Mo₂C and Ag on Ti₂SnC, were missed by 0.1 and 0.2 J/m². The second was calculated to wet fully, so its value is just twice silver's surface energy. The other structures are unchecked, as are films of Sb, Bi and compounds.", "properties": {"work of adhesion": {"bar": "missed, with an error in a change of 1.30 J/m² where at most 0.45 was allowed, on 4 independent changes where 8 were needed", "least_change_taken_as_resolved": "1.5 J/m²"}}}, "warnings": ["This face's ending names its highest atoms, or an ionic crystal's highest cation, which needn't make up its whole outer plane."], "work_of_adhesion_J_per_m2": 1.1, "work_to_part_J_per_m2": 1.64, "work_to_part_before_sides_relax_J_per_m2": 1.84, "work_to_part_by_PET_MAD_J_per_m2": 1.38, "given_back_as_sides_relax_J_per_m2": {"film": 0.05, "ceramic": 0.16}, "contact_angle_degrees": 0, "metal_surface_energy_J_per_m2": 0.55, "ceramic_surface_energy_mean_of_both_faces_J_per_m2": 2.25, "first_layer_above_highest_ceramic_atom_angstrom": 2.31, "first_layer_to_nearest_ceramic_atom": {"Ca–Ti": {"least_angstrom": 2.94, "mean_angstrom": 3.15, "film_atoms": 9, "film_atoms_near_the_least": 8, "near_means_within_angstrom": 0.35}, "Ca–Al": {"least_angstrom": 4.76, "mean_angstrom": 4.94, "film_atoms": 9, "film_atoms_near_the_least": 5, "near_means_within_angstrom": 0.35}, "Ca–C": {"least_angstrom": 2.5, "mean_angstrom": 2.9, "film_atoms": 9, "film_atoms_near_the_least": 4, "near_means_within_angstrom": 0.35}}, "in_the_top_angstrom_of_a_cell_of_the_bare_face": "1 C and 2 Ti", "area_angstrom2": 138.5, "film_principal_strains": [-0.0002, -0.0002], "angle_as_laid_between_film_shortest_in_plane_bond_and_face_shortest_repeat_degrees": 45.0, "k_mesh": [2, 2, 1], "crystals": ["Ti₃AlC is indexed in Pm-3m, with a = 4.160 Å, as DFT relaxed it. It started from the Materials Project's entry mp-3271, which PET-MAD relaxed first."], "structure_relaxed_by_PET_MAD": {"cell_angstrom": [[8.321, 8.321, 0.0], [-8.321, 8.321, 0.0], [0.0, 0.0, 28.299]], "elements": ["Ti", "Ti", "Ti", "Ti", "Ti", "Ti", "Ti", "Ti", "Al", "Al", "Al", "Al", "Al", "Al", "Al", "Al", "Ti", "Ti", "Ti", "Ti", "Ti", "Ti", "Ti", "Ti", "Ti", "Ti", "Ti", "Ti", "Ti", "Ti", "Ti", "Ti", "C", "C", "C", "C", "C", "C", "C", "C", "Ti", "Ti", "Ti", "Ti", "Ti", "Ti", "Ti", "Ti", "Al", "Al", "Al", "Al", "Al", "Al", "Al", "Al", "Ti", "Ti", "Ti", "Ti", "Ti", "Ti", "Ti", "Ti", "Ti", "Ti", "Ti", "Ti", "Ti", "Ti", "Ti", "Ti", "C", "C", "C", "C", "C", "C", "C", "C", "Ca", "Ca", "Ca", "Ca", "Ca", "Ca", "Ca", "Ca", "Ca", "Ca", "Ca", "Ca", "Ca", "Ca", "Ca", "Ca", "Ca", "Ca", "Ca", "Ca", "Ca", "Ca", "Ca", "Ca", "Ca", "Ca", "Ca", "Ca", "Ca", "Ca", "Ca", "Ca", "Ca", "Ca", "Ca", "Ca"], "positions_angstrom": [[-2.081, 6.24, 5.5], [-2.081, 10.401, 5.5], [2.08, 2.08, 5.5], [2.08, 6.24, 5.5], [2.08, 10.401, 5.5], [2.08, 14.561, 5.5], [6.24, 6.24, 5.5], [6.24, 10.401, 5.5], [-4.16, 4.16, 5.611], [-4.16, 8.321, 5.611], [-0.0, 0.0, 5.611], [-0.0, 4.16, 5.611], [-0.0, 8.321, 5.611], [-0.0, 12.481, 5.611], [4.16, 4.16, 5.611], [4.16, 8.321, 5.611], [-2.08, 4.16, 7.549], [-2.08, 8.321, 7.549], [-6.241, 8.321, 7.549], [2.08, 4.16, 7.549], [2.08, 8.321, 7.549], [2.08, 12.481, 7.549], [-2.08, 12.481, 7.549], [6.24, 8.321, 7.549], [-4.16, 6.24, 7.549], [-4.16, 10.401, 7.549], [0.0, 2.08, 7.549], [0.0, 6.24, 7.549], [-0.0, 10.401, 7.549], [-0.0, 14.561, 7.549], [4.16, 6.24, 7.549], [4.16, 10.401, 7.549], [-2.08, 6.24, 7.549], [-2.08, 10.401, 7.549], [2.08, 2.08, 7.549], [2.08, 6.24, 7.549], [2.08, 10.401, 7.549], [2.08, 14.561, 7.549], [6.24, 6.24, 7.549], [6.24, 10.401, 7.549], [-2.019, 6.204, 9.606], [-2.022, 10.444, 9.608], [2.035, 2.137, 9.603], [2.114, 6.281, 9.663], [2.114, 10.362, 9.662], [2.031, 14.515, 9.601], [6.205, 6.281, 9.66], [6.207, 10.362, 9.659], [-4.16, 4.116, 9.641], [-4.154, 8.327, 9.468], [-0.044, 0.005, 9.645], [0.005, 4.169, 9.678], [0.046, 8.324, 9.662], [0.003, 12.482, 9.678], [4.16, 4.212, 9.648], [4.16, 8.323, 9.824], [-2.101, 4.214, 11.557], [-2.146, 8.321, 11.32], [-6.171, 8.324, 11.286], [2.108, 4.104, 11.584], [2.015, 8.327, 11.855], [2.112, 12.544, 11.571], [-2.097, 12.429, 11.57], [6.32, 8.323, 11.834], [-4.161, 6.308, 11.287], [-4.159, 10.339, 11.3], [0.061, 2.062, 11.568], [-0.058, 6.26, 11.602], [-0.053, 10.39, 11.598], [0.061, 14.588, 11.57], [4.166, 6.172, 11.84], [4.167, 10.469, 11.833], [-2.169, 6.317, 12.012], [-2.162, 10.329, 12.017], [-6.154, 10.321, 12.009], [2.045, 6.21, 11.875], [2.048, 10.448, 11.872], [-6.154, 6.332, 12.003], [-2.038, 14.529, 11.873], [-2.038, 2.122, 11.871], [-1.531, 19.259, 14.316], [1.407, 16.67, 14.143], [-4.067, 22.216, 14.143], [-4.127, 16.655, 14.541], [-1.525, 14.062, 14.321], [-6.7, 19.278, 14.329], [1.606, 22.375, 14.334], [4.224, 19.458, 14.152], [-1.292, 25.014, 14.178], [-1.332, 22.224, 17.168], [1.442, 19.435, 17.164], [4.219, 16.675, 17.156], [-4.102, 19.486, 17.264], [-1.298, 16.669, 17.261], [1.452, 13.91, 17.16], [-6.914, 16.676, 17.271], [-4.107, 13.857, 17.265], [-1.328, 11.128, 17.17], [-1.328, 19.448, 20.025], [1.446, 16.674, 20.025], [-4.102, 22.221, 20.025], [-4.102, 16.674, 20.025], [-1.328, 13.9, 20.025], [-6.875, 19.448, 20.025], [1.446, 22.221, 20.025], [4.219, 19.448, 20.025], [-1.328, 24.995, 20.025], [-1.328, 22.221, 22.8], [1.446, 19.448, 22.8], [4.219, 16.674, 22.8], [-4.102, 19.448, 22.8], [-1.328, 16.674, 22.8], [1.446, 13.9, 22.8], [-6.875, 16.674, 22.8], [-4.102, 13.9, 22.8], [-1.328, 11.127, 22.8]]}, "structure_relaxed_by_DFT": {"cell_angstrom": [[8.321, 8.321, 0.0], [-8.321, 8.321, 0.0], [0.0, 0.0, 28.299]], "elements": ["Ti", "Ti", "Ti", "Ti", "Ti", "Ti", "Ti", "Ti", "Al", "Al", "Al", "Al", "Al", "Al", "Al", "Al", "Ti", "Ti", "Ti", "Ti", "Ti", "Ti", "Ti", "Ti", "Ti", "Ti", "Ti", "Ti", "Ti", "Ti", "Ti", "Ti", "C", "C", "C", "C", "C", "C", "C", "C", "Ti", "Ti", "Ti", "Ti", "Ti", "Ti", "Ti", "Ti", "Al", "Al", "Al", "Al", "Al", "Al", "Al", "Al", "Ti", "Ti", "Ti", "Ti", "Ti", "Ti", "Ti", "Ti", "Ti", "Ti", "Ti", "Ti", "Ti", "Ti", "Ti", "Ti", "C", "C", "C", "C", "C", "C", "C", "C", "Ca", "Ca", "Ca", "Ca", "Ca", "Ca", "Ca", "Ca", "Ca", "Ca", "Ca", "Ca", "Ca", "Ca", "Ca", "Ca", "Ca", "Ca", "Ca", "Ca", "Ca", "Ca", "Ca", "Ca", "Ca", "Ca", "Ca", "Ca", "Ca", "Ca", "Ca", "Ca", "Ca", "Ca", "Ca", "Ca"], "positions_angstrom": [[-2.081, 6.24, 5.5], [-2.081, 10.401, 5.5], [2.08, 2.08, 5.5], [2.08, 6.24, 5.5], [2.08, 10.401, 5.5], [2.08, 14.561, 5.5], [6.24, 6.24, 5.5], [6.24, 10.401, 5.5], [-4.16, 4.16, 5.611], [-4.16, 8.321, 5.611], [-0.0, 0.0, 5.611], [-0.0, 4.16, 5.611], [-0.0, 8.321, 5.611], [-0.0, 12.481, 5.611], [4.16, 4.16, 5.611], [4.16, 8.321, 5.611], [-2.08, 4.16, 7.549], [-2.08, 8.321, 7.549], [-6.241, 8.321, 7.549], [2.08, 4.16, 7.549], [2.08, 8.321, 7.549], [2.08, 12.481, 7.549], [-2.08, 12.481, 7.549], [6.24, 8.321, 7.549], [-4.16, 6.24, 7.549], [-4.16, 10.401, 7.549], [0.0, 2.08, 7.549], [0.0, 6.24, 7.549], [0.0, 10.401, 7.549], [0.0, 14.561, 7.549], [4.16, 6.24, 7.549], [4.16, 10.401, 7.549], [-2.08, 6.24, 7.549], [-2.08, 10.401, 7.549], [2.08, 2.08, 7.549], [2.08, 6.24, 7.549], [2.08, 10.401, 7.549], [2.08, 14.561, 7.549], [6.24, 6.24, 7.549], [6.24, 10.401, 7.549], [-2.033, 6.202, 9.601], [-2.037, 10.443, 9.604], [2.043, 2.128, 9.6], [2.112, 6.273, 9.649], [2.111, 10.366, 9.648], [2.039, 14.517, 9.597], [6.205, 6.271, 9.646], [6.206, 10.369, 9.645], [-4.16, 4.125, 9.592], [-4.157, 8.323, 9.465], [-0.036, 0.0, 9.587], [0.002, 4.162, 9.625], [0.034, 8.321, 9.603], [0.0, 12.48, 9.625], [4.161, 4.195, 9.6], [4.159, 8.32, 9.742], [-2.113, 4.217, 11.494], [-2.14, 8.321, 11.289], [-6.188, 8.321, 11.264], [2.112, 4.098, 11.512], [1.999, 8.324, 11.789], [2.116, 12.544, 11.498], [-2.109, 12.425, 11.506], [6.328, 8.323, 11.758], [-4.162, 6.294, 11.27], [-4.162, 10.345, 11.286], [0.058, 2.045, 11.488], [-0.061, 6.272, 11.515], [-0.057, 10.373, 11.511], [0.06, 14.599, 11.49], [4.165, 6.157, 11.782], [4.165, 10.489, 11.766], [-2.147, 6.299, 11.93], [-2.142, 10.341, 11.936], [-6.183, 10.334, 11.926], [2.044, 6.202, 11.877], [2.045, 10.444, 11.878], [-6.179, 6.306, 11.92], [-2.036, 14.525, 11.88], [-2.037, 2.121, 11.881], [-1.508, 19.265, 14.273], [1.466, 16.682, 14.13], [-4.075, 22.239, 14.137], [-4.121, 16.662, 14.516], [-1.506, 14.061, 14.277], [-6.724, 19.278, 14.281], [1.588, 22.374, 14.285], [4.236, 19.43, 14.152], [-1.345, 25.011, 14.155], [-1.339, 22.22, 17.124], [1.446, 19.433, 17.123], [4.22, 16.674, 17.111], [-4.106, 19.49, 17.172], [-1.287, 16.668, 17.172], [1.454, 13.91, 17.122], [-6.928, 16.671, 17.175], [-4.108, 13.849, 17.175], [-1.333, 11.126, 17.125], [-1.33, 19.446, 19.927], [1.444, 16.672, 19.927], [-4.103, 22.219, 19.927], [-4.103, 16.672, 19.927], [-1.33, 13.898, 19.927], [-6.877, 19.446, 19.927], [1.444, 22.219, 19.927], [4.217, 19.446, 19.927], [-1.33, 24.993, 19.927], [-1.33, 22.219, 22.701], [1.444, 19.446, 22.701], [4.217, 16.672, 22.701], [-4.103, 19.446, 22.701], [-1.33, 16.672, 22.701], [1.444, 13.898, 22.701], [-6.877, 16.672, 22.701], [-4.103, 13.898, 22.701], [-1.33, 11.125, 22.701]]}, "work_of_adhesion_is_capped": "The calculated work to part is larger than the metal's own work of cohesion, so the work of adhesion is the latter. The work to part is the interface's, and a margin of under about 0.1 J/m² doesn't settle which would break first.", "run_times": ["search of a film's placings with PET-MAD (116 atoms): 84 s on 16 vCPUs (AMD EPYC).", "r²SCAN+rVV10 relaxation of a slab, 5 runs (36 to 116 atoms): 25 to 215 s each on 16 vCPUs (AMD EPYC, Intel Xeon)."]}